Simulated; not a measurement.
{"formula": "InNbF6", "space_group": "R-3m", "property": "orbital make-up of the electronic states", "method": {"name": "r²SCAN, with Löwdin's projections of the states", "program": "our DFT code", "known_error": "In our tests on 61 crystals, our DFT code and VASP agreed within 0.05 eV on a centre and 1 point on a share nine times in ten, but another choice of orbitals often changes a share by 10 to 60% of itself, and typically moves a centre by 0.1 eV, or by 0.3 for an early metal's d and 0.7 for a metal's p."}, "notes": ["Our DFT code projects the states on free atoms' orbitals, made orthogonal by Löwdin's method, and our own script averages over energy, so counts and shares are approximate.", "A shell's centre is the mean energy of the middle 80% of its filled states, over all its element's atoms, and its marks are the means around their 10% and 90% points. Its count includes its share of the bonds, so a formally empty shell has one too.", "What a shell has below the lowest energy that is counted, as in the 2s bands of N, O and F, is left out, so its count can be short.", "Energies are from the valence-band top, and states are counted down to −12 eV, or −17 for In 5s. A shell may have gaps between its marks, so its centre is a mean and needn't be a level. Weight in a distant band can pull a mark far out, and the centre too.", "The shares of the highest filled and the lowest empty state are means over any states that are degenerate with them. Those within 0.3 eV can differ, since a flatter band nearby can outweigh that state.", "The rest of the states lies in shells that aren't named, such as most elements' outer s, or in no orbital, as between the atoms. Most metals' empty p shells aren't projected on, so their neighbours' counts and shares take in part of that weight.", "These states are calculated without spin–orbit coupling, which would split In 5p.", "The remaining notes are on the crystal's structure and ground state.", "The gap of a halide in r²SCAN is typically 25 to 35% too narrow, by our tests."], "structure": {"cell": {"a": 7.692, "c": 7.878}, "sites": [["In", "3a", 0, 0, 0], ["Nb", "3b", 0, 0, 0.5], ["F", "18h", 0.1157, 0.8843, 0.6424]], "relaxed_in": "r²SCAN", "starting_structure": "a calculated one from the Alexandria database"}, "values": {"filled_shells": {"In 5s": {"electrons_per_atom": 1.9, "centre_eV": -0.62, "lower_mark_eV": -3.9, "upper_mark_eV": -0.3}, "In 5p": {"electrons_per_atom": 0.3, "centre_eV": -4.72, "lower_mark_eV": -6.3, "upper_mark_eV": -3.6}, "Nb 4d": {"electrons_per_atom": 2.2, "centre_eV": -5.7, "lower_mark_eV": -6.4, "upper_mark_eV": -5.1}, "F 2p": {"electrons_per_atom": 5.5, "centre_eV": -4.17, "lower_mark_eV": -5.9, "upper_mark_eV": -3.2}}, "shares_within_0.3_eV_of_the_valence_band_top_percent": {"In 5s": 83, "F 2p": 13, "Nb 4d": 2, "the rest": 2}, "shares_within_0.3_eV_of_the_conduction_band_bottom_percent": {"Nb 4d": 71, "F 2p": 23, "In 5p": 2, "the rest": 5}, "shares_of_the_highest_filled_state_percent": {"In 5s": 83, "F 2p": 16, "the rest": 1}, "shares_of_the_lowest_empty_state_percent": {"Nb 4d": 70, "F 2p": 18, "In 5p": 9, "the rest": 3}}, "ground_state": {"method": "r²SCAN", "program": "our DFT code", "energy_above_hull_meV_per_atom": 10, "magnetic_order": "none"}, "notes_on_the_results": {"notes": ["The remaining notes are on the crystal's structure and ground state.", "The crystal lies 10 meV per atom above another structure of this formula, one from our own calculations in space group P2/c."]}, "run_times": {"this_property": ["Our DFT code, r²SCAN single point with density of states (8 atoms, 5×5×5 k-mesh, 11×11×11 k-mesh for the density of states): 7 s on 16 vCPUs (AMD EPYC)."]}}